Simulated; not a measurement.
{"formula": "W3Mo13", "space_group": "Amm2", "property": "Bader charges", "method": {"name": "r²SCAN, with Bader's analysis of the density", "program": "our DFT code", "known_error": "In our tests on over 100 crystals, our DFT code's and VASP's mean charges of an element differed by 0.01 e in the median, and by about 0.3 e at most, in perchlorates, where our DFT code's match a calculation with all the electrons."}, "notes": ["Sites are numbered by element in the order of the structure's list, and are given only where an element's atoms differ by 0.05 e or more.", "A Bader charge is not an oxidation state: in a salt it's usually smaller, and in an alloy it also counts how the atoms share the space.", "Our own script averages the atoms' charges, and gives any maximum of the density on a bond between two like atoms of a non-metal or metalloid to those atoms.", "Electrons between the atoms, as in an electride, count as an atom's unless the density has a maximum there.", "The values leave out spin–orbit coupling."], "structure": {"cell": {"a": 6.304, "b": 8.923, "c": 8.923}, "sites": [["W", "2a", 0, 0, 0], ["W", "4c", 0.2502, 0, 0.2508], ["Mo", "2a", 0, 0, 0.5009], ["Mo", "2b", 0.5, 0, 0.0002], ["Mo", "2b", 0.5, 0, 0.5007], ["Mo", "4c", 0.2502, 0, 0.7504], ["Mo", "4d", 0, 0.2497, 0.7505], ["Mo", "4e", 0.5, 0.2496, 0.7505], ["Mo", "8f", 0.2502, 0.2498, 0.5006]], "relaxed_in": "r²SCAN", "starting_structure": "a calculated one from the Alexandria database"}, "values": {"mean_charges_e": {"W": -0.14, "Mo": 0.03}, "charges_of_unlike_sites_e": {"Mo1": 0.01, "Mo2": 0.06, "Mo3": 0.01, "Mo4": 0.0, "Mo5": 0.06, "Mo6": 0.01, "Mo7": 0.05}, "mean_basin_volumes_Å3": {"W": 16.7, "Mo": 15.4}}, "ground_state": {"method": "r²SCAN", "program": "our DFT code", "energy_above_hull_meV_per_atom": 3, "magnetic_order": "none"}, "run_times": {"this_property": ["Our DFT code, r²SCAN single point with Bader charges (16 atoms, 360 k-points): 39 s on 16 vCPUs (AMD EPYC)."]}}